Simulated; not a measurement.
{"film": "amorphous In–Ga oxide (In:Ga = 2:1)", "defect": "an oxygen vacancy", "method": "Plane-wave PAW DFT in VASP 6.6.1, with the potentials In_d, Ga_d_GW, Zn, O and H, at 450 eV, in a periodic amorphous cell of about 72 metal atoms, made self-consistent at the one k-point (¼, ¼, ¼). Each run begins with a rough one in PBEsol, which in a charged cell gives a BRMIX warning, as it starts from neutral atoms. Every run is a single point at a structure that r²SCAN relaxed in our DFT code, in a cell that a learned potential had quenched. A defect's structure is a minimum from a search about one site. It needn't be the lowest there, nor its charge the stable one. The cell has one defect for about 100 O, and a uniform background cancels any charge. Its O are matched to the perfect film's by the least movement, which also names any vacant site, and a distance from the defect is from the nearest of that site and its H. The O K edge is the absorption of X-rays by one O's 1s electron, in the dipole approximation, as the mean of three polarisations. The cell is made self-consistent, without spin, with a whole 1s electron or half of one taken from that O and from the cell, in the meta-GGA r²SCAN or LAK. With that density held, the empty levels are found at four special k-points. A line's energy is its level, plus the cost in total energy of the whole hole in the same functional, plus one constant for each method, which puts crystalline ZnO's highest peak at 537.6 eV, the median of seven published spectra, which span 1.1 eV. Lines are Gaussians, 1 eV wide at half height, and there are no vibrations or excitations of a second electron. Everything is for 528 to 548 eV. The edge is where the cross-section first reaches 0.25 Mb, the mean energy is weighted by it, and a peak is a maximum that stands out by 3% of the highest. An initial-state shift is the depth of r²SCAN's 1s level with no hole, less the mean in the perfect cell. For that, the levels of the half of the atoms that lie furthest from the defect are aligned with the perfect cell's. The O is the hydroxyl's, or at a vacancy the one within 4 Å whose level the vacancy changes most, up or down. It's compared with the O at the same site of the perfect film. A film's spectrum would be the mean over all its O. The initial-state shifts aren't corrected for the charged defect's periodic images or background. In, Ga and Zn count as bonded to O within 2.65, 2.35 and 2.5 Å, and to H within 2.45, 2.2 and 2.25, and H to O within 1.3.", "film's_making": "The film is modelled by 8 cubic, periodic and stoichiometric cells of 180 atoms, with no surface and no hydrogen of their own. A learned potential cooled each from a melt, at 10 K/ps from 1,900 to 700 K, at no pressure. r²SCAN relaxed the cells to zero pressure, though a cube keeps a shear stress of about 1 GPa, and aged them: it put a vacancy (neutral, and +2) or a proton at each O, or a hydride beside each metal atom, relaxed, undid that and relaxed again, and kept any form that was over 0.04 eV lower with no O–O or metal–metal bond. A wider search can still find lower ones. A sputtered or ALD film isn't made so, and its structure may differ.", "known_errors": "At three sites in r²SCAN with a whole hole, a 3×3×3 mesh in place of the four k-points changed the cross-section by 1% on average, and moved the edge and peaks by at most 0.1 eV, though a faint peak can come or go. No larger cell was tried, and no second code has repeated a spectrum.", "lab_check": "Six measured peaks of crystalline β-Ga₂O₃, In₂O₃ and Mg(OH)₂ were compared with our nearest ones. On the scale that we had fixed beforehand, from the highest peaks of ZnO and MgO, r²SCAN's with a whole hole were 1.0 eV off on average, or 30% of the peaks' spacing, which misses our bar of 15%. That matched different peaks of MgO, so after seeing the spectra we set the scale here on ZnO alone. On it the miss is 0.5 eV (15%) with a whole hole in either functional, which is no fresh test. Half a hole does as well on the oxides, but gives no separate first peak in the hydroxide. The heights weren't checked, and we found no measured spectrum of a film like these or of a defect.", "series": "O K edges: oxygen vacancies in amorphous In–Ga oxide (In:Ga = 2:1)", "cell": {"name": "cell 6, site 137", "atoms_with_no_defect": "In48 Ga24 O108", "side_Å": 13.28, "film's_density_g/cm³": 6.44}, "charge": "+2", "metals_about_the_vacant_site_in_the_perfect_film": "In2Ga", "atoms_within_4_Å_of_the_defect_or_described_below,_by_their_numbers_in_this_cell,_xyz_in_Å": "the vacant site: 0.00 0.00 0.00; Ga 55: 0.78 -0.65 1.65; O 149: 0.56 -1.98 0.32; O 138: 0.11 1.04 2.14; O 161: 2.28 0.87 -0.05; In 28: 1.36 1.13 -1.81; O 156: 0.17 -0.51 -2.47; In 14: -0.46 2.65 0.88; O 123: 0.10 2.77 -1.11; O 154: -0.51 -1.49 2.73; O 122: -2.37 2.16 0.14; In 1: 0.78 -2.57 -1.77; O 167: 2.55 -0.90 2.04; O 100: 2.64 -1.74 -1.56; O 124: -2.48 0.91 -2.36; In 47: -1.86 -1.10 -2.85; In 31: 3.51 -0.90 0.13; O 129: -3.21 -1.43 -1.20; In 6: -3.63 0.58 -0.53; O 98: -3.40 -0.19 1.56; In 45: -1.88 -0.02 3.27; Ga 54: 0.89 -3.69 1.01", "about_this_form": ["The film doesn't go back once this defect is undone, so its changes include a lasting rearrangement."], "O": "atom 100", "is": "the most changed O within 4 Å", "neighbours_(and_how_many_O_each_metal_has)": "Ga at 1.81 Å (4 O), In at 2.05 Å (6 O), In at 2.08 Å (6 O)", "from_the_defect_Å": 3.52, "in_the_perfect_film": "Ga at 1.90 Å (4 O), In at 2.12 Å (6 O), In at 2.17 Å (6 O), In at 2.26 Å (6 O)", "moved_from_there_Å": 0.48, "initial-state_shift_in_r²SCAN_eV": -0.59, "of_which_the_change_from_the_perfect_film_eV": -0.81, "absorption_in_the_perfect_film": {"cross-section_in_Mb_at_every_0.5_eV_from_528_eV": {"r²SCAN, whole hole": "0.00 0.00 0.00 0.00 0.00 0.00 0.01 0.03 0.07 0.15 0.35 0.74 1.16 1.26 1.03 0.77 0.67 0.72 0.80 0.93 1.08 1.06 0.91 0.77 0.63 0.53 0.44 0.38 0.33 0.32 0.33 0.36 0.38 0.35 0.32 0.33 0.32 0.29 0.27 0.27 0.26", "r²SCAN, half a hole": "0.00 0.00 0.00 0.00 0.00 0.01 0.02 0.05 0.09 0.17 0.35 0.66 0.98 1.09 1.03 0.86 0.74 0.77 0.86 1.04 1.23 1.34 1.27 1.04 0.85 0.75 0.65 0.54 0.46 0.43 0.44 0.47 0.46 0.42 0.42 0.40 0.36 0.33 0.33 0.32 0.28", "LAK, whole hole": "0.00 0.00 0.00 0.00 0.00 0.00 0.01 0.03 0.07 0.15 0.35 0.71 1.11 1.24 1.03 0.77 0.66 0.71 0.77 0.87 1.02 1.01 0.87 0.74 0.61 0.53 0.44 0.37 0.33 0.32 0.34 0.35 0.36 0.34 0.32 0.33 0.32 0.28 0.27 0.27 0.25"}, "peaks_in_eV_(and_Mb)": {"r²SCAN, whole hole": "534.3 (1.28), 538.2 (1.10), 543.9 (0.38)", "r²SCAN, half a hole": "534.5 (1.09), 538.6 (1.34), 543.6 (0.47)", "LAK, whole hole": "534.4 (1.24), 538.2 (1.04), 543.9 (0.36)"}, "edge_eV": {"r²SCAN, whole hole": 532.81, "r²SCAN, half a hole": 532.76, "LAK, whole hole": 532.8}, "mean_energy_eV": {"r²SCAN, whole hole": 538.57, "r²SCAN, half a hole": 538.95, "LAK, whole hole": 538.59}}, "absorption_with_the_defect": {"cross-section_in_Mb_at_every_0.5_eV_from_528_eV": {"r²SCAN, whole hole": "0.00 0.00 0.00 0.00 0.00 0.01 0.04 0.08 0.14 0.27 0.54 0.85 0.95 0.83 0.67 0.59 0.65 0.75 0.81 0.87 0.86 0.84 0.84 0.83 0.72 0.61 0.57 0.52 0.46 0.44 0.41 0.37 0.39 0.40 0.39 0.38 0.37 0.35 0.35 0.35 0.34", "r²SCAN, half a hole": "0.00 0.00 0.00 0.00 0.02 0.04 0.07 0.10 0.16 0.29 0.48 0.69 0.86 0.84 0.64 0.61 0.69 0.75 0.84 0.95 0.96 0.97 1.00 1.02 0.97 0.85 0.76 0.69 0.62 0.56 0.50 0.50 0.51 0.49 0.49 0.47 0.44 0.42 0.42 0.41 0.37", "LAK, whole hole": "0.00 0.00 0.00 0.00 0.00 0.01 0.04 0.08 0.14 0.26 0.52 0.81 0.93 0.84 0.69 0.59 0.64 0.72 0.78 0.84 0.82 0.80 0.79 0.78 0.69 0.58 0.55 0.53 0.47 0.43 0.40 0.37 0.38 0.39 0.38 0.38 0.36 0.34 0.34 0.34 0.33"}, "peaks_in_eV_(and_Mb)": {"r²SCAN, whole hole": "533.9 (0.96), 537.6 (0.88)", "r²SCAN, half a hole": "534.2 (0.89), 539.4 (1.02)", "LAK, whole hole": "534.0 (0.93), 537.6 (0.84)"}, "edge_eV": {"r²SCAN, whole hole": 532.45, "r²SCAN, half a hole": 532.38, "LAK, whole hole": 532.47}, "mean_energy_eV": {"r²SCAN, whole hole": 538.96, "r²SCAN, half a hole": 539.35, "LAK, whole hole": 538.96}}, "change_from_the_perfect_film_eV": {"edge": {"r²SCAN, whole hole": -0.35, "r²SCAN, half a hole": -0.37, "LAK, whole hole": -0.34}, "mean energy": {"r²SCAN, whole hole": 0.39, "r²SCAN, half a hole": 0.4, "LAK, whole hole": 0.37}}, "run_times": ["r²SCAN ground state, with core levels and field gradients, in VASP, 2 runs (179 to 180 atoms): 447 to 545 s each on 16 vCPUs (AMD EPYC, Intel Xeon).", "r²SCAN single point with a core hole, and its absorption at that density, in VASP, 2 runs (179 to 180 atoms): 1,874 to 2,253 s each on 16 vCPUs (AMD EPYC, Intel Xeon).", "r²SCAN single point with half a core hole, and its absorption at that density, in VASP, 2 runs (179 to 180 atoms): 2,108 to 2,963 s each on 16 vCPUs (AMD EPYC, Intel Xeon).", "LAK single point with a core hole, and its absorption at that density, in VASP, 2 runs (179 to 180 atoms): 1,965 to 2,091 s each on 16 vCPUs (AMD EPYC).", "LAK ground state, with core levels and field gradients, in VASP, 2 runs (179 to 180 atoms): 666 to 870 s each on 16 vCPUs (AMD EPYC)."]}